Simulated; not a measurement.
{"formula": "CrTeSe", "space_group": "P3m1", "property": "relaxed structure and formation energy", "method": {"name": "r²SCAN+rVV10", "program": "dft", "known_error": "On layered crystals in our tests, it missed measured formation enthalpies by 0.08 eV per atom and volumes by 1.9% on average. Its competing phases and elements may have used any of our builds. Put on one zero, their energies agreed within 0.13 meV per atom in nine of ten, but about one magnetic run in fifty ended in another state."}, "notes": ["A learned potential took the relaxation's first steps, and DFT finished it. No distortion of lower symmetry was looked for, except any that an order of spins or orbitals brings, so the crystal may be unstable against one.", "The values with spin–orbit coupling rest on a further run, with no atom moved and the spins started along c. All the others leave it out.", "The hull is built from a list of measured and predicted phases of these elements, in the same method. Most of those were relaxed by a learned potential and then loosely by DFT, which in a few left the potential's cell as it was.", "In our tests the cohesive energies of 22 transition metals missed by 0.4 eV per atom on average, and a compound carries its elements' errors in proportion.", "The states at the Fermi level are averaged over about 0.1 eV.", "Without a U, r²SCAN+rVV10 can turn an insulating sulfide or selenide with moments into a metal, as r²SCAN did GaV₄S₈ in our tests, though most such metals had no gap in HSE06 either.", "r²SCAN+rVV10 can give a metal moments that are too large, or that the real one lacks, and can choose the wrong order.", "r²SCAN's large moments on Cr made several metals' volumes over 5% too large in our tests."], "structure": {"cell": {"a": 3.62, "c": 6.16}, "sites": [["Cr", "1a", 0, 0, 0], ["Te", "1b", "1/3", "2/3", 0.2867], ["Se", "1c", "2/3", "1/3", 0.7874]], "relaxed_in": "r²SCAN+rVV10", "before_relaxation": {"source": "a calculated one, made by putting other elements into a structure from the Materials Project or the Crystallography Open Database and relaxing it with the learned potential PET-OMat", "space_group": "P3m1", "cell": {"a": 3.603, "c": 6.558}, "sites": [["Cr", "1a", 0, 0, 0], ["Te", "1b", "1/3", "2/3", 0.273], ["Se", "1c", "2/3", "1/3", 0.799]]}}, "values": {"formation_energy_eV_per_atom": -0.516, "energy_above_hull_meV_per_atom": 75, "cohesive_energy_eV_per_atom": 3.5, "band_gap_eV": 0.0, "states_at_fermi_level_per_eV_per_atom": 0.43, "unenhanced_sommerfeld_coefficient_mJ_per_K2_per_mol_of_atoms": 1.0, "density_g_per_cm3": 6.14, "volume_Å3_per_atom": 23.3, "magnetic_order": "ferromagnetic", "kind_of_order_is_decided_in_this_method": true, "net_moment_μB_per_formula_unit": 2.48, "formation_energy_with_spin_orbit_eV_per_atom": -0.518, "band_gap_with_spin_orbit_eV": 0.0, "states_at_fermi_level_with_spin_orbit_per_eV_per_atom": 0.42, "dimensions_of_bonding": 2, "is_polar": true, "nearest_neighbours_Å": {"Cr–Se": 2.47, "Cr–Te": 2.74}, "neighbours": {"Cr": "3 Se at 2.47 Å and 3 Te at 2.74 Å [CrSe₃Te₃ octahedron, angles 83 to 94°]", "Te": "3 Cr at 2.74 Å", "Se": "3 Cr at 2.47 Å"}, "shortest_distances_of_other_pairs_Å": {"Cr–Cr": 3.62}, "lowest_mixture_of_other_formulas": [{"formula": "Cr2Se3", "space_group": "R-3", "share_of_atoms": 0.556, "formation_energy_eV_per_atom": -0.834, "structure_is_from": "the Materials Project"}, {"formula": "Cr5Te8", "space_group": "C2/m", "share_of_atoms": 0.289, "formation_energy_eV_per_atom": -0.442, "structure_is_from": "the Materials Project"}, {"formula": "Te", "share_of_atoms": 0.156}], "energy_above_that_mixture_meV_per_atom": 75}, "notes_on_the_results": {"notes": ["Through its 3 Te and 3 Se, Cr shares edges with 6 Cr.", "The strongest bonds, judged by their lengths, form layers, and the shortest contact between those is Te–Se at 3.73 Å.", "The formation energy is relative to antiferromagnetic bcc Cr, trigonal Te and trigonal Se.", "Another structure of this formula, one from our own calculations in space group Pnma, lies 11 meV per atom above the crystal.", "The relaxed crystal is itself among the listed phases, one from Alexandria."]}, "run_times": {"relaxation_and_ground_state": ["r²SCAN+rVV10 single point, 8 runs: from 9 s (3 atoms, 196 k-points, spin-polarised) to 17 s (3 atoms, 1,152 k-points, spin-polarised, light settings) on 4 vCPUs (AMD EPYC), summing to 1.7 min.", "r²SCAN+rVV10 single point, 5 runs (spin-polarised, light settings): from 11 s (6 atoms, 576 k-points) to 22 s (12 atoms, 252 k-points) on 16 vCPUs (AMD EPYC), summing to 78 s.", "r²SCAN+rVV10 relaxation, 6 runs (spin-polarised): from 16 s (3 atoms, 648 k-points, 10 steps) to 36 s (6 atoms, 648 k-points, 8 steps) on 16 vCPUs (AMD EPYC), summing to 2.7 min.", "r²SCAN+rVV10 single point with band energies (3 atoms, 3,600 k-points, bands at 375 k-points, spin-polarised): 22 s on 16 vCPUs (AMD EPYC).", "r²SCAN+rVV10 single point with density of states (3 atoms, 2,430 k-points, spin-polarised): 16 s on 16 vCPUs (AMD EPYC).", "r²SCAN+rVV10+SOC single point with density of states (3 atoms, 2,430 k-points): 24 s on 16 vCPUs (AMD EPYC).", "Together these used 87 vCPU-minutes."]}}